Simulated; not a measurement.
{"formula": "LiAlP2S6", "space_group": "C2/c", "property": "band gap's change with temperature", "method": {"name": "the non-adiabatic theory of Allen, Heine and Cardona, with r²SCAN's electrons and harmonic phonons from displaced atoms in a supercell", "program": "VASP 6.6.1, with our DFT code for the Born charges and the electronic permittivity; UPET 0.3.1 for the learned potentials; phonopy 4.13.0 to test the phonons; and our own scripts for the force constants, the longest polar waves and Fröhlich's estimate", "known_error": "In our tests on tetrahedral group IV, III–V and II–VI semiconductors, 12 slopes near 300 K were typically 12% off measurement, mostly too gentle, and 15 zero-point shifts 40% off (most against the values in Miglio et al., arXiv:2011.12765), mostly too large in size, but other crystals may err far more: in LiH the method missed nearly all of the gap's measured fall from 0 to 300 K."}, "notes": ["Each shift, and each change of the cell, is from the static crystal, whose atoms are at rest. A band edge's shift is positive upward in energy. The edges' wave vectors are the ground state's, and a real or warm crystal may order its valleys otherwise. Excitons, spin–orbit coupling and the phonons' anharmonicity are left out.", "Any expansion would have been doubtful here, as the learned potential that gives it has no dispersion, which layers, chains and molecules need.", "The phonons were calculated in one supercell, of 80 atoms and with one wave vector for its electrons, and interpolated to a mesh of 12×12×6, with a correction for longer polar waves.", "A broadening of the levels by 20 meV leaves the polar phonons' part of the slope unsure by about 20%, and usually too steep.", "The vibrations are calculated without rVV10, in the cell that was relaxed with it.", "In our tests on layered HfS₂ and MoSe₂, the gap's fall from 0 to 300 K at a fixed lattice was a fifth and a half of the measured one (PMC9502516 and PMC8978178), and the expansion made both misses larger.", "Fröhlich's binding, αħω, is what the field of the polar phonons alone would give a carrier at its band edge, and is only for comparison. Its mass is the square of the mean of √m over directions and over the edge's bands, a polar phonon's energy from the edge.", "A band edge's k is in the reciprocal vectors of the cell that is given.", "The remaining notes are on the crystal's structure and ground state.", "A real form can lie above another if it is made at high pressure or temperature. DFT can also misrank two forms, as r²SCAN puts rutile above anatase, and hcp Co above bcc.", "The gap in r²SCAN+rVV10 is typically 20 to 30% too narrow, by our tests."], "caution": "Some of these results are doubtful; see the notes after them.", "values": {"slope_at_300_K_meV_per_K": null, "zero_point_shift_meV": null, "shift_at_300_K_meV": null, "change_from_0_to_300_K_meV": null, "band_gap_at_300_K_in_r²SCAN+rVV10_eV": null, "by_vibrations_at_a_fixed_lattice": {"slope_at_300_K_meV_per_K": -0.63, "zero_point_shift_meV": -246, "shift_at_300_K_meV": -351}, "valence_edge_at_a_fixed_lattice": {"at": "the zone-boundary point k = (0.5, 0.5, 0)", "slope_at_300_K_meV_per_K": 0.31, "zero_point_shift_meV": 113, "shift_at_300_K_meV": 167}, "conduction_edge_at_a_fixed_lattice": {"at": "a point near k = (0.22, 1, 0.37)", "slope_at_300_K_meV_per_K": -0.32, "zero_point_shift_meV": -133, "shift_at_300_K_meV": -183}, "frohlich_coupling": {"hole": 1.8, "electron": 1.4}, "frohlich_binding_meV": {"hole": 84, "electron": 65}, "frohlich_mass_m_e": {"hole": 2.0, "electron": 1.3}, "mean_electronic_permittivity": 4.9, "mean_static_permittivity": 7.9, "mean_polar_phonon_meV": 47, "mean_phonon_meV": 36, "rms_displacement_along_one_axis_pm": {"Li": {"0 K": 10.4, "300 K": 16.9}, "Al": {"0 K": 5.5, "300 K": 10.7}, "P": {"0 K": 4.7, "300 K": 9.8}, "S": {"0 K": 5.5, "300 K": 11.2}}}, "structure": {"cell": {"a": 6.762, "b": 10.319, "c": 11.771, "beta": 94.5}, "sites": [["Li", "4e", 0, 0.1514, 0.25], ["Al", "4e", 0, 0.5162, 0.25], ["P", "8f", 0.1501, 0.1625, 0.7194], ["S", "8f", 0.1509, 0.3304, 0.6283], ["S", "8f", 0.1562, 0.3456, 0.14], ["S", "8f", 0.1946, 0.0036, 0.624]], "relaxed_in": "r²SCAN+rVV10", "starting_structure": "a calculated one from the Materials Project"}, "ground_state": {"method": "r²SCAN+rVV10", "program": "our DFT code", "energy_above_hull_meV_per_atom": 7, "band_gap_eV": 3.04, "magnetic_order": "none"}, "notes_on_the_results": {"notes": ["The thermal expansion is left out, since in the learned potential PET-OMAD, which relaxes the structure in place of DFT, some modes change so steeply with strain that the approximation fails by 300 K, as it does near a soft mode or in a very anharmonic crystal.", "Taken at face value it gives a mean linear coefficient of 52.2 × 10⁻⁶/K.", "Without the expansion there are no totals, and the values at a fixed lattice aren't those of a real crystal.", "Halving that mesh moves the shifts at 0 and 300 K by 7 and 7 meV, and the slope by 0.00 meV/K.", "The conduction edge's shift was taken 0.10 Å⁻¹ from it, at the nearest point that the sums' meshes hold, which makes it less sure.", "In VASP's runs for the vibrations, the gap between the wave vectors of the ground state's edges is 3.11 eV before any shift.", "The modes that slide and bend the layers are therefore rough, and so is the slope, which they feed.", "The remaining notes are on the crystal's structure and ground state.", "The crystal lies 7 meV per atom above another structure of this formula, one from our own calculations in space group C2."]}, "run_times": {"this_property": ["Our DFT code, r²SCAN single point (20 atoms, 24 k-points): 6 s on 4 vCPUs (AMD EPYC).", "Our DFT code, r²SCAN DFPT permittivity and Born charges with their ground state (20 atoms, 24 k-points, further k-points of its own for the field's response): 20 s on 16 vCPUs (AMD EPYC).", "The learned potential PET-OMAD, relaxation, and quasi-harmonic phonons in supercells (20-atom unit cell): 78 s on 16 vCPUs (Intel Xeon).", "Our DFT code, r²SCAN+rVV10 single point with band energies (20 atoms, 24 k-points, bands at 1 k-point): 13 s on 4 vCPUs (Intel Xeon)."]}}